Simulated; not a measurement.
{"material": "amorphous Ti₀.₇Al₀.₃O₁.₃₅N₀.₃₄ on GaN", "family": "amorphous insulators on GaN and silicon carbide", "design": {"channel": "GaN", "host": "Ti", "guest": "Al", "share": 0.3, "nitrogen": 0.2}, "what": "one cell of amorphous Ti₀.₇Al₀.₃O₁.₃₅N₀.₃₄", "formula": "Al12Ti29N14O55", "method": "Quenched from the melt with the learned potential PET-MAD, which also gave the vibrations, and relaxed with its cell in r²SCAN (our DFT code). The gap with vibrations is from one snapshot, so its difference from the gap at rest is noisy. A gap is at Γ. It passes over one filled level for every 20 anions, and up to as many empty ones that are spread over fewer than ten atoms. Our DFT code is version 0.2.0, and VASP is version 6.6.1, in our patched build r10. PET-MAD gives forces in two ways, as the gradient of its energy and by a quicker direct prediction, which needn't agree with it. This cell was quenched with the gradient, and the glasses in the method's own check against measurements with the direct forces. The optical permittivity is from r²SCAN in VASP.", "check_against_measurements": {"summary": "Barriers for holes were compared with 18 photoemission values from three groups, mostly of simple oxides on GaN. A change of insulator within one group's values was 0.63 eV off, against 1.03 eV for predicting no change, but among the metal oxides alone it was hardly better than predicting no change. Barriers for electrons failed the same check (1.6 eV off, no better than no change), and oxynitrides, the interface's own dipole and the other properties are unchecked.", "properties": {"barrier for holes": {"bar": "missed, with an error in a change of 0.63 eV, where 0.5 was allowed and predicting no change gives 1.03", "least_change_taken_as_resolved": "0.65 eV"}}, "failed": {"barrier for electrons": "an error in a change of 1.63 eV, against a bar of 0.50 and 1.60 for predicting no change"}}, "known_limit": "Against 12 measured cases on GaN and SiC, ten of this method's conduction edges were within about 0.8 eV, as often high as low. MgO's was about 3 eV too low, and that of an oxide of Al and Ti 1.5 eV too high. So a change in the barrier for electrons between insulators was no better than predicting none.", "caveats": ["By our own rule, a cell is partly crystallised if its cations' strongest Bragg peak is over half a perfect crystal's. Glassy ones have 0.15 to 0.4 of it, and some lie between.", "The hybrid's gaps of these glasses can miss those of real films by about 2 eV either way. Silica's is 9.9 eV against a measured 8.9 (Afanas'ev and Stesmans, 2000), and MgO's barriers on GaN are 2.3 eV for holes and 0.1 for electrons, against a measured 1.2 and 2.8 (Supardan and colleagues, 2019)."], "quench_ps": 13.8, "partly_crystallised": false, "density_g_cm3": 3.448, "optical_permittivity_zz": 5.029, "gap_ev": {"r2scan": 2.726, "hse06": 3.733, "dielectric_dependent_pbe0": 4.05, "dielectric_dependent_pbe0_with_vibrations": 3.881}, "cations": {"Al": {"anions_around": 4.75, "median_bond_angstrom": 1.85}, "Ti": {"anions_around": 5.241, "median_bond_angstrom": 1.946}}, "largest_force_left_ev_angstrom": 0.017, "structure_from_learned_potential": {"lattice_angstrom": [[11.041, 0.0, 0.0], [0.0, 11.041, 0.0], [0.0, 0.0, 11.041]], "sites_fractional": [["Al", 0.1137, 0.5654, 0.8055], ["O", 0.9381, 0.4215, 0.614], ["O", 0.5282, 0.5935, 0.3187], ["Ti", 0.9563, 0.5724, 0.4977], ["O", 0.0226, 0.1806, 0.6691], ["Ti", 0.6074, 0.6379, 0.1721], ["O", 0.8012, 0.5914, 0.6284], ["O", 0.3653, 0.4778, 0.4235], ["Ti", 0.9811, 0.8794, 0.4448], ["O", 0.1779, 0.0076, 0.8514], ["O", 0.1348, 0.9019, 0.0532], ["O", 0.7071, 0.7842, 0.223], ["O", 0.2481, 0.1834, 0.7546], ["Ti", 0.1244, 0.7951, 0.6637], ["N", 0.1069, 0.5783, 0.4109], ["Ti", 0.871, 0.7876, 0.1465], ["O", 0.7264, 0.3465, 0.6903], ["Ti", 0.6251, 0.9341, 0.2772], ["O", 0.3598, 0.2685, 0.9378], ["O", 0.9972, 0.9006, 0.6563], ["Ti", 0.5415, 0.57, 0.8251], ["O", 0.576, 0.1422, 0.512], ["O", 0.8643, 0.9148, 0.0547], ["Ti", 0.5472, 0.0482, 0.997], ["O", 0.1632, 0.4109, 0.7648], ["Ti", 0.9903, 0.5722, 0.0328], ["N", 0.4948, 0.9471, 0.6624], ["Al", 0.1295, 0.9102, 0.2088], ["O", 0.4955, 0.7284, 0.7832], ["Ti", 0.2743, 0.1244, 0.9627], ["N", 0.9588, 0.4243, 0.1064], ["N", 0.2785, 0.8514, 0.7115], ["Ti", 0.7064, 0.2532, 0.8564], ["Ti", 0.3178, 0.5901, 0.0165], ["Ti", 0.4986, 0.8113, 0.9401], ["O", 0.5916, 0.1668, 0.762], ["Al", 0.426, 0.7774, 0.6307], ["Al", 0.9239, 0.0454, 0.6602], ["O", 0.6211, 0.9287, 0.8844], ["O", 0.4101, 0.3333, 0.1822], ["O", 0.4054, 0.8483, 0.4766], ["O", 0.2262, 0.791, 0.27], ["Al", 0.9688, 0.29, 0.0058], ["N", 0.3989, 0.0148, 0.9061], ["O", 0.8606, 0.6781, 0.0273], ["Ti", 0.4685, 0.3783, 0.0202], ["Al", 0.7833, 0.3934, 0.527], ["O", 0.9816, 0.8751, 0.2731], ["O", 0.3234, 0.0603, 0.5477], ["O", 0.1014, 0.2175, 0.9477], ["Al", 0.0854, 0.1338, 0.8112], ["Al", 0.8668, 0.0472, 0.9717], ["O", 0.7321, 0.8402, 0.6874], ["Ti", 0.2232, 0.5229, 0.5207], ["O", 0.3589, 0.229, 0.3773], ["N", 0.3923, 0.4848, 0.8898], ["Ti", 0.2612, 0.8972, 0.4087], ["O", 0.0275, 0.671, 0.1696], ["N", 0.8577, 0.4861, 0.3985], ["N", 0.7357, 0.0566, 0.2764], ["N", 0.473, 0.5337, 0.1033], ["Ti", 0.4069, 0.1577, 0.2405], ["Ti", 0.6392, 0.9874, 0.7293], ["O", 0.5375, 0.5115, 0.6821], ["O", 0.5761, 0.6971, 0.5421], ["O", 0.5892, 0.6988, 0.0056], ["Ti", 0.7353, 0.7368, 0.5724], ["O", 0.9612, 0.5413, 0.8518], ["Ti", 0.734, 0.1687, 0.1499], ["Al", 0.1513, 0.649, 0.2683], ["N", 0.7141, 0.1226, 0.9697], ["O", 0.3582, 0.6275, 0.5855], ["O", 0.7668, 0.0675, 0.6427], ["O", 0.8649, 0.3225, 0.8787], ["O", 0.884, 0.743, 0.473], ["Ti", 0.2059, 0.8473, 0.9158], ["O", 0.9027, 0.1639, 0.0835], ["Al", 0.4886, 0.9959, 0.4941], ["Al", 0.3133, 0.3395, 0.7909], ["O", 0.7099, 0.5478, 0.8507], ["Ti", 0.751, 0.094, 0.4607], ["N", 0.1353, 0.8279, 0.4904], ["Ti", 0.8281, 0.4814, 0.7712], ["O", 0.5513, 0.1633, 0.1301], ["O", 0.9141, 0.0273, 0.4831], ["N", 0.3372, 0.7525, 0.982], ["O", 0.1074, 0.7381, 0.838], ["Ti", 0.3361, 0.011, 0.726], ["O", 0.4704, 0.0184, 0.3221], ["O", 0.742, 0.31, 0.2255], ["Ti", 0.5712, 0.2775, 0.6154], ["O", 0.7962, 0.2441, 0.4687], ["O", 0.2981, 0.1159, 0.1239], ["O", 0.6123, 0.353, 0.9472], ["N", 0.1823, 0.3544, 0.5306], ["Ti", 0.503, 0.5465, 0.5117], ["O", 0.1903, 0.0133, 0.3141], ["N", 0.4129, 0.3114, 0.6462], ["Al", 0.0687, 0.3331, 0.6455], ["O", 0.645, 0.9231, 0.4452], ["O", 0.6161, 0.4119, 0.4969], ["Ti", 0.8403, 0.4381, 0.2346], ["O", 0.1577, 0.5557, 0.9679], ["O", 0.9377, 0.0565, 0.8319], ["O", 0.7312, 0.5425, 0.1706], ["Ti", 0.3993, 0.4852, 0.2541], ["O", 0.54, 0.9223, 0.1006], ["O", 0.1092, 0.6144, 0.6453], ["Ti", 0.3051, 0.2364, 0.533], ["O", 0.2593, 0.5557, 0.1922]]}, "structure_after_r2scan": {"lattice_angstrom": [[11.031, 0.144, -0.087], [0.144, 11.127, -0.119], [-0.087, -0.119, 10.943]], "sites_fractional": [["Al", 0.1113, 0.5659, 0.8049], ["O", 0.9353, 0.4176, 0.6156], ["O", 0.5278, 0.5949, 0.3244], ["Ti", 0.9567, 0.5689, 0.5005], ["O", 0.0237, 0.1792, 0.6689], ["Ti", 0.6048, 0.6362, 0.1764], ["O", 0.8011, 0.5912, 0.6332], ["O", 0.366, 0.4743, 0.4229], ["Ti", 0.9763, 0.8729, 0.4468], ["O", 0.1862, 0.012, 0.8585], ["O", 0.121, 0.8996, 0.0521], ["O", 0.7052, 0.7825, 0.2214], ["O", 0.2477, 0.1836, 0.7547], ["Ti", 0.129, 0.793, 0.6597], ["N", 0.1048, 0.575, 0.4082], ["Ti", 0.8661, 0.7858, 0.1434], ["O", 0.7262, 0.3465, 0.6899], ["Ti", 0.6249, 0.9349, 0.274], ["O", 0.3556, 0.279, 0.9395], ["O", 0.9998, 0.8978, 0.6563], ["Ti", 0.5397, 0.5733, 0.8254], ["O", 0.5752, 0.142, 0.5112], ["O", 0.8589, 0.912, 0.0513], ["Ti", 0.5534, 0.0491, 0.9955], ["O", 0.1608, 0.4103, 0.7671], ["Ti", 0.9889, 0.5695, 0.0329], ["N", 0.496, 0.9493, 0.6618], ["Al", 0.1188, 0.9081, 0.209], ["O", 0.4949, 0.7299, 0.7825], ["Ti", 0.2774, 0.1347, 0.965], ["N", 0.9612, 0.4241, 0.108], ["N", 0.2787, 0.8566, 0.7102], ["Ti", 0.7088, 0.2514, 0.8564], ["Ti", 0.3178, 0.5977, 0.016], ["Ti", 0.5011, 0.8135, 0.9442], ["O", 0.5939, 0.1709, 0.7593], ["Al", 0.4282, 0.7796, 0.6275], ["Al", 0.9263, 0.0445, 0.66], ["O", 0.6208, 0.9262, 0.884], ["O", 0.4162, 0.3369, 0.1817], ["O", 0.4065, 0.8513, 0.4718], ["O", 0.2207, 0.7895, 0.2658], ["Al", 0.9689, 0.2872, 0.0089], ["N", 0.4074, 0.0331, 0.9021], ["O", 0.8556, 0.6735, 0.0252], ["Ti", 0.4698, 0.3825, 0.0193], ["Al", 0.7826, 0.3886, 0.5263], ["O", 0.9746, 0.8719, 0.2741], ["O", 0.3244, 0.0626, 0.5469], ["O", 0.104, 0.2202, 0.9493], ["Al", 0.0879, 0.1341, 0.8124], ["Al", 0.8732, 0.043, 0.9714], ["O", 0.7356, 0.8408, 0.6894], ["Ti", 0.2236, 0.5208, 0.5181], ["O", 0.362, 0.2324, 0.3776], ["N", 0.3923, 0.4911, 0.8883], ["Ti", 0.257, 0.8948, 0.4059], ["O", 0.0217, 0.6687, 0.1712], ["N", 0.8575, 0.4809, 0.4018], ["N", 0.7375, 0.0529, 0.2768], ["N", 0.4741, 0.5371, 0.1046], ["Ti", 0.4146, 0.1632, 0.2391], ["Ti", 0.6415, 0.9867, 0.7296], ["O", 0.5329, 0.511, 0.6798], ["O", 0.5745, 0.6987, 0.5475], ["O", 0.587, 0.697, 0.0057], ["Ti", 0.7356, 0.7336, 0.5752], ["O", 0.9611, 0.5408, 0.8517], ["Ti", 0.7411, 0.1654, 0.1514], ["Al", 0.1489, 0.6486, 0.2684], ["N", 0.7189, 0.1208, 0.9675], ["O", 0.3554, 0.6338, 0.5788], ["O", 0.7682, 0.0659, 0.6456], ["O", 0.8658, 0.3208, 0.8805], ["O", 0.8825, 0.7371, 0.4745], ["Ti", 0.2006, 0.8485, 0.9169], ["O", 0.9095, 0.1598, 0.0843], ["Al", 0.4874, 0.997, 0.4915], ["Al", 0.3118, 0.3425, 0.791], ["O", 0.7069, 0.5431, 0.8537], ["Ti", 0.7493, 0.0913, 0.4614], ["N", 0.1344, 0.8229, 0.4863], ["Ti", 0.8268, 0.4777, 0.7731], ["O", 0.5592, 0.1617, 0.133], ["O", 0.9137, 0.0233, 0.4852], ["N", 0.3365, 0.7599, 0.9816], ["O", 0.1105, 0.7372, 0.8322], ["Ti", 0.3358, 0.0161, 0.7262], ["O", 0.4709, 0.0215, 0.3199], ["O", 0.7483, 0.3086, 0.2241], ["Ti", 0.5705, 0.2789, 0.6141], ["O", 0.7943, 0.2395, 0.4694], ["O", 0.3005, 0.1186, 0.1267], ["O", 0.6131, 0.3504, 0.9505], ["N", 0.1797, 0.3542, 0.5298], ["Ti", 0.5029, 0.5476, 0.5111], ["O", 0.1816, 0.0103, 0.3156], ["N", 0.4111, 0.3113, 0.6482], ["Al", 0.0684, 0.3306, 0.6462], ["O", 0.6443, 0.9251, 0.4437], ["O", 0.615, 0.4101, 0.4948], ["Ti", 0.8424, 0.4362, 0.2351], ["O", 0.1574, 0.5618, 0.9694], ["O", 0.9449, 0.0557, 0.8324], ["O", 0.7295, 0.5403, 0.1724], ["Ti", 0.4017, 0.4888, 0.2543], ["O", 0.5386, 0.922, 0.0982], ["O", 0.108, 0.6089, 0.6426], ["Ti", 0.3045, 0.2364, 0.5316], ["O", 0.261, 0.5596, 0.1906]]}, "run_times": ["r²SCAN and HSE06 on the channel's crystal in our DFT code (4 atoms): 11 s on 16 vCPUs (Intel Xeon).", "melt and quench of the insulator on the channel with PET-MAD, 10 runs (294 atoms): 1,050 to 2,943 s each on 16 vCPUs (AMD EPYC).", "r²SCAN relaxation of the stack in our DFT code, 10 runs (384 atoms): 366 to 888 s each on 16 vCPUs (AMD EPYC, Intel Xeon).", "melt, quench and vibrations of the glass with PET-MAD, on its energy's gradient, 6 runs (110 atoms): 2,274 to 2,552 s each on 4 vCPUs (Intel Xeon).", "r²SCAN relaxation of the glass in our DFT code, 6 runs (110 atoms): 135 to 462 s each on 16 vCPUs (AMD EPYC, Intel Xeon).", "levels of the glass in our DFT code, once with HSE06 and twice with dielectric-dependent PBE0, 6 runs (110 atoms): 293 to 779 s each on 16 vCPUs (AMD EPYC, Intel Xeon)."]}